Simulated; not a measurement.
{"formula": "Ti3Co2Ag", "space_group": "P4/mmm", "property": "orbital make-up of the electronic states", "method": {"name": "r²SCAN, with Löwdin's projections of the states", "program": "our DFT code", "known_error": "In our tests on 61 crystals, our DFT code and VASP agreed within 0.05 eV on a centre and 1 point on a share nine times in ten, but another choice of orbitals often changes a share by 10 to 60% of itself, and typically moves a centre by 0.1 eV, or by 0.3 for an early metal's d and 0.7 for a metal's p."}, "notes": ["Our DFT code projects the states on free atoms' orbitals, made orthogonal by Löwdin's method, and our own script averages over energy, so counts and shares are approximate.", "A shell's centre is the mean energy of the middle 80% of its filled states, over all its element's atoms, and its marks are the means around their 10% and 90% points. Its count includes its share of the bonds, so a formally empty shell has one too.", "Energies are from the Fermi level, and states are counted down to −12 eV, or −17 for Ti 3d. A shell may have gaps between its marks, so its centre is a mean and needn't be a level. Weight in a distant band can pull a mark far out, and the centre too.", "Densities of states are of both spins, and are converged to about 5%, except beside narrow peaks and in dips. Those at the Fermi level are averaged over about 0.1 eV, so beside a steep edge they take in its tail.", "The rest of the states lies in shells that aren't named, such as most elements' outer s, or in no orbital, as between the atoms. Most metals' empty p shells aren't projected on, so their neighbours' counts and shares take in part of that weight.", "The remaining notes are on the crystal's structure and ground state.", "r²SCAN puts the magnetic metals Cr, Fe and Co too low in energy beside many of their compounds, so one that has been made can seem unstable, most of all where that element is among its competing phases.", "r²SCAN can give a metal moments that are too large, or that the real one lacks, and can choose the wrong order."], "values": {"filled_shells": {"Ti 3d": {"electrons_per_atom": 2.9, "centre_eV": -1.9, "lower_mark_eV": -4.3, "upper_mark_eV": -0.3}, "Co 3d": {"electrons_per_atom": 7.8, "centre_eV": -2.51, "lower_mark_eV": -3.9, "upper_mark_eV": -1.3}, "Ag 4d": {"electrons_per_atom": 9.7, "centre_eV": -5.32, "lower_mark_eV": -6.1, "upper_mark_eV": -4.2}}, "states_at_the_fermi_level_per_eV_per_atom": 0.63, "mean_states_per_eV_per_atom_in_ranges_from_the_fermi_level": {"−1.5 to 0 eV": 0.82, "−0.3 to 0 eV": 0.76, "0 to 0.3 eV": 0.63, "0 to 1.5 eV": 1.14}, "shares_at_the_fermi_level_percent": {"Ti 3d": 72, "Co 3d": 11, "Ag 4d": 2, "the rest": 15}, "states_at_the_fermi_level_per_eV_per_atom_of_its_element": {"Ti 3d": 0.9, "Co 3d": 0.22, "Ag 4d": 0.067}}, "structure": {"cell": {"a": 2.93, "c": 10.211}, "sites": [["Ti", "1a", 0, 0, 0], ["Ti", "2g", 0, 0, 0.2988], ["Co", "2h", 0.5, 0.5, 0.1455], ["Ag", "1d", 0.5, 0.5, 0.5]], "relaxed_in": "r²SCAN", "starting_structure": "a guess, made by putting other elements into a known structure and scaling its cell"}, "ground_state": {"method": "r²SCAN", "program": "our DFT code", "energy_above_hull_meV_per_atom": 72, "magnetic_order": "ferromagnetic"}, "notes_on_the_results": {"notes": ["Within 1.5 eV of the Fermi level the density of states, per eV and atom and averaged over about 0.1 eV, is highest (1.91) at +1.35 eV. Within 1.5 eV of the Fermi level it is lowest (0.58) at −0.80 eV."]}, "run_times": {"this_property": ["Our DFT code, r²SCAN single point with density of states (6 atoms, 576 k-points, 3,388-point k-mesh for the density of states, spin-polarised): 30 s on 16 vCPUs (AMD EPYC)."]}}